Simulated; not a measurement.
{"formula": "RbP11", "space_group": "P2_1/m", "property": "Bader charges", "method": {"name": "r²SCAN+rVV10, with Bader's analysis of the density", "program": "our DFT code", "known_error": "In our tests on over 100 crystals, our DFT code's and VASP's mean charges of an element differed by 0.01 e in the median, and by about 0.3 e at most, in perchlorates, where our DFT code's match a calculation with all the electrons."}, "notes": ["Sites are numbered by element in the order of the structure's list, and are given only where an element's atoms differ by 0.05 e or more.", "A Bader charge is not an oxidation state: in a salt it's usually smaller, and in an alloy it also counts how the atoms share the space.", "Our own script averages the atoms' charges, and gives any maximum of the density on a bond between two like atoms of a non-metal or metalloid to those atoms."], "caution": "The crystal's structure or ground state is in some doubt; see the notes after the results.", "structure": {"cell": {"a": 6.527, "b": 9.738, "c": 17.88, "beta": 94.64}, "sites": [["Rb", "4f", 0.0788, 0.0347, 0.1652], ["P", "2e", 0.3443, 0.25, 0.5405], ["P", "2e", 0.4035, 0.25, 0.9039], ["P", "2e", 0.4777, 0.25, 0.2788], ["P", "2e", 0.6271, 0.25, 0.6271], ["P", "2e", 0.7343, 0.25, 0.9186], ["P", "2e", 0.7563, 0.25, 0.0389], ["P", "2e", 0.8069, 0.25, 0.277], ["P", "2e", 0.882, 0.25, 0.3965], ["P", "4f", 0.1389, 0.095, 0.584], ["P", "4f", 0.2066, 0.1321, 0.7065], ["P", "4f", 0.2989, 0.0877, 0.9785], ["P", "4f", 0.3142, 0.588, 0.5579], ["P", "4f", 0.4066, 0.0856, 0.3598], ["P", "4f", 0.4547, 0.5957, 0.2911], ["P", "4f", 0.4521, 0.5871, 0.9253]], "relaxed_in": "r²SCAN+rVV10", "starting_structure": "a calculated one from the Materials Project"}, "values": {"mean_charges_e": {"Rb": 0.81, "P": -0.07}, "charges_of_unlike_sites_e": {"P1": 0.02, "P2": -0.06, "P3": -0.12, "P4": 0.02, "P5": -0.27, "P6": -0.14, "P7": -0.32, "P8": 0.01, "P9": 0.01, "P10": -0.08, "P11": -0.09, "P12": -0.02, "P13": -0.03, "P14": -0.09, "P15": -0.08}, "mean_basin_volumes_Å3": {"Rb": 28.2, "P": 23.2}}, "ground_state": {"method": "r²SCAN+rVV10", "program": "our DFT code", "energy_above_hull_meV_per_atom": 0, "magnetic_order": "none"}, "notes_on_the_results": {"notes": ["The remaining notes are on the crystal's structure and ground state.", "At its size, the gap in r²SCAN+rVV10 is typically 20 to 40% too narrow, by our tests, and can be under half the real one."]}, "run_times": {"this_property": ["Our DFT code, r²SCAN+rVV10 single point with Bader charges (48 atoms, 36 k-points): 71 s on 16 vCPUs (Intel Xeon)."]}}